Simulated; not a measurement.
{"formula": "C2H6NiO6", "space_group": "P2_1/c", "property": "band gap and magnetic moments under pressure", "method": {"name": "r²SCAN+U+rVV10 (U = 2.4 eV on Ni), from cells of slightly less and more volume with the shape and atoms relaxed, at 0 K", "program": "dft", "known_error": "In our tests of r²SCAN on nine mostly stiff crystals without moments, the gap's dE/d ln V was on average 1.0 eV from the measured one and its dE/dP 7 meV per GPa, though a soft crystal's error per GPa can be many times that, and those tests say nothing of a magnet's slopes."}, "notes": ["The remaining notes are on the crystal's structure and ground state.", "In our tests on oxides of divalent Mn or Ni, the gap in r²SCAN with a U was mostly too narrow, by up to 1.8 eV.", "r²SCAN+U+rVV10 can choose the wrong magnetic order, or give one to a crystal that really has none."], "caution": "Some of these results are doubtful; see the notes after them.", "values": {"gap_slope_with_pressure_meV_per_GPa": null, "gap_slope_with_log_volume_eV": null, "least_direct_gap_slope_with_log_volume_eV": null, "log_moment_slope_with_log_volume": 0.0, "hydrostatic_bulk_modulus_GPa": 35.7}, "structure": {"cell": {"a": 8.487, "b": 6.891, "c": 9.249, "beta": 98.14}, "sites": [["Ni", "2a", 0, 0, 0], ["Ni", "2d", 0.5, 0, 0.5], ["H", "4e", 0.032, 0.1596, 0.2698], ["H", "4e", 0.1732, 0.0361, 0.6189], ["H", "4e", 0.2023, 0.1054, 0.2325], ["H", "4e", 0.2607, 0.6108, 0.4444], ["H", "4e", 0.286, 0.1112, 0.982], ["H", "4e", 0.4076, 0.7284, 0.7368], ["C", "4e", 0.174, 0.6082, 0.0683], ["C", "4e", 0.4755, 0.2124, 0.2192], ["O", "4e", 0.063, 0.7227, 0.0868], ["O", "4e", 0.0928, 0.1333, 0.1888], ["O", "4e", 0.2159, 0.0196, 0.922], ["O", "4e", 0.2863, 0.6495, -0.003], ["O", "4e", 0.4075, 0.0996, 0.2972], ["O", "4e", 0.4154, 0.2376, 0.5922]], "relaxed_in": "r²SCAN+U+rVV10 (U = 2.4 eV on Ni)", "starting_structure": "a calculated one from the Materials Project"}, "ground_state": {"method": "r²SCAN+U+rVV10", "program": "dft", "energy_above_hull_meV_per_atom": 80, "band_gap_eV": 4.7, "magnetic_order": "antiferromagnetic"}, "notes_on_the_results": {"notes": ["With 2% less and more volume (steps of 0.02 in ln V), and the shape and atoms relaxed, in the same magnetic order, the pressure changes by +0.73 and −0.70 GPa, which is a bulk modulus of 35.7 GPa. Each 1% of volume changes a by 0.27%, b by 0.51% and c by 0.18%, and the angles too.", "The r²SCAN+U+rVV10 gap changes by −47 meV when squeezed and by +3 meV when stretched. Those make no single slope. The squeezed side alone gives a dE/d ln V of 2.33 eV and the stretched side 0.16, and neither counts as a result.", "The least direct gap changes by −47 meV when squeezed and by +3 meV when stretched. Those make no single slope. The squeezed side alone gives a dE/d ln V of 2.33 eV and the stretched side 0.16, and neither counts as a result.", "The integral of the spin density's size, which is 0.14 μB per atom, changes by 0.00% when squeezed and by −0.01% when stretched, so d ln m/d ln V is 0.00.", "The remaining notes are on the crystal's structure and ground state.", "In rougher runs, whose k-points may differ, another magnetic order lies only 1.8 meV per Ni above the one that is given, and has a gap in r²SCAN+U+rVV10 that is about 0.3 eV narrower."]}, "run_times": {"this_property": ["r²SCAN+U+rVV10 relaxation in a fixed cell, 9 runs (60 atoms, 80 k-points, spin-polarised): from 2.1 min (3 steps) to 5.9 min (7 steps) on 16 vCPUs (Intel Xeon), summing to 36 min.", "r²SCAN+U+rVV10 single point with band energies, 3 runs (60 atoms, 80 k-points, spin-polarised): from 70 s to 2.2 min (both of those: bands at 50 k-points) on 16 vCPUs, summing to 4.7 min.", "Together these used 11 vCPU-hours."]}}